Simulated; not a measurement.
{"formula": "C17H11NO", "space_group": "P-1", "property": "orbital make-up of the electronic states", "method": {"name": "r²SCAN+rVV10, with Löwdin's projections of the states", "program": "our DFT code", "known_error": "In our tests on 61 crystals, our DFT code and VASP agreed within 0.05 eV on a centre and 1 point on a share nine times in ten, but another choice of orbitals often changes a share by 10 to 60% of itself, and typically moves a centre by 0.1 eV, or by 0.3 for an early metal's d and 0.7 for a metal's p."}, "notes": ["Our DFT code projects the states on free atoms' orbitals, made orthogonal by Löwdin's method, and our own script averages over energy, so counts and shares are approximate.", "A shell's centre is the mean energy of the middle 80% of its filled states, over all its element's atoms, and its marks are the means around their 10% and 90% points. Its count includes its share of the bonds, so a formally empty shell has one too.", "Energies are from the valence-band top, and states are counted down to −12 eV. A shell may have gaps between its marks, so its centre is a mean and needn't be a level. Weight in a distant band can pull a mark far out, and the centre too.", "The shares of the highest filled and the lowest empty state are means over any states that are degenerate with them. Those within 0.3 eV can differ, since a flatter band nearby can outweigh that state.", "The rest of the states lies in shells that aren't named, such as most elements' outer s, or in no orbital, as between the atoms.", "The remaining notes are on the crystal's structure and ground state.", "In a crystal of molecules, the gap in r²SCAN+rVV10 was typically 35 to 45% narrower than by G₀W₀ in our tests."], "caution": "Some of these results are doubtful; see the notes after them.", "structure": {"cell": {"a": 3.819, "b": 10.686, "c": 14.723, "alpha": 74.14, "beta": 86.53, "gamma": 83.34}, "sites": [["C", "2i", 0.0243, 0.0347, 0.2071], ["C", "2i", 0.0298, 0.3965, 0.4184], ["C", "2i", 0.079, 0.3888, 0.3251], ["C", "2i", 0.0825, 0.5109, 0.752], ["C", "2i", 0.1163, 0.9366, 0.2884], ["C", "2i", 0.1145, 0.5024, 0.8452], ["C", "2i", 0.1262, 0.0156, 0.1192], ["C", "2i", 0.1768, 0.2966, 0.4917], ["C", "2i", 0.2799, 0.2796, 0.3067], ["C", "2i", 0.3068, 0.8206, 0.2823], ["C", "2i", 0.3181, 0.9002, 0.1122], ["C", "2i", 0.314, 0.3801, 0.8846], ["C", "2i", 0.3736, 0.1879, 0.4732], ["C", "2i", 0.4099, 0.8008, 0.1939], ["C", "2i", 0.3933, 0.3203, 0.8122], ["C", "2i", 0.4242, 0.1802, 0.3804], ["C", "2i", 0.4318, 0.3358, 0.9776], ["H", "2i", 0.0169, 0.5746, 0.8818], ["H", "2i", 0.0383, 0.95, 0.3575], ["H", "2i", 0.0567, 0.0925, 0.056], ["H", "2i", 0.1315, 0.5207, 0.5666], ["H", "2i", 0.1268, 0.8746, 0.7889], ["H", "2i", 0.1353, 0.303, 0.5639], ["H", "2i", 0.3251, 0.2736, 0.2344], ["H", "2i", 0.3748, 0.744, 0.3458], ["H", "2i", 0.402, 0.8879, 0.0433], ["H", "2i", 0.4199, 0.9033, 0.635], ["H", "2i", 0.4914, 0.1106, 0.5305], ["O", "2i", 0.2523, 0.4005, 0.7321], ["N", "2i", 0.4707, 0.6978, 0.9456]], "relaxed_in": "r²SCAN+rVV10", "starting_structure": "a measured one from the Crystallography Open Database"}, "values": {"filled_shells": {"C 2p": {"electrons_per_atom": 2.7, "centre_eV": -5.19, "lower_mark_eV": -9.9, "upper_mark_eV": -1.5}, "H 1s": {"electrons_per_atom": 0.7, "centre_eV": -6.32, "lower_mark_eV": -10.3, "upper_mark_eV": -3.6}, "O 2p": {"electrons_per_atom": 3.9, "centre_eV": -6.05, "lower_mark_eV": -9.4, "upper_mark_eV": -2.9}, "N 2p": {"electrons_per_atom": 3.5, "centre_eV": -3.96, "lower_mark_eV": -5.1, "upper_mark_eV": -2.4}}, "shares_within_0.3_eV_of_the_valence_band_top_percent": {"C 2p": 96, "N 2p": 3, "the rest": 1}, "shares_within_0.3_eV_of_the_conduction_band_bottom_percent": {"C 2p": 81, "O 2p": 8, "N 2p": 7, "H 1s": 1, "the rest": 4}, "shares_of_the_highest_filled_state_percent": {"C 2p": 96, "N 2p": 4, "the rest": 1}, "shares_of_the_lowest_empty_state_percent": {"C 2p": 79, "O 2p": 9, "N 2p": 7, "H 1s": 1, "the rest": 4}}, "ground_state": {"method": "r²SCAN+rVV10", "program": "our DFT code", "energy_above_hull_meV_per_atom": 231, "magnetic_order": "none"}, "notes_on_the_results": {"notes": ["What a shell has below the lowest energy that is counted, as in the 2s bands of N, O and F, is left out, so its count can be short. That limit may run through a band here, so the marks and centres of H 1s may depend on it.", "The remaining notes are on the crystal's structure and ground state.", "Its volume ends 9% smaller than in the measured structure from which it began. The calculation leaves out thermal and zero-point expansion."]}, "run_times": {"this_property": ["Our DFT code, r²SCAN+rVV10 single point with density of states (60 atoms, 63 k-points, 360-point k-mesh for the density of states): 4.3 min on 16 vCPUs (Intel Xeon)."]}}